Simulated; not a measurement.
{"formula": "Sr2Fe2OSe2F2", "space_group": "I4/mmm", "property": "surface energy and band edges", "of": {"face": "(0 0 1)", "terminations": ["half a plane of Sr, with 2 F at 1.41 Å beneath it as cut", "half a plane of Sr, with Se at 1.48 Å beneath it as cut"]}, "method": {"name": "r²SCAN on a slab", "program": "dft"}, "notes": ["The cut leaves half of one plane on each side, and a face that ends in a whole plane can have very different values.", "The slab's two sides differ, so its energy and stress are their means, and any pair of numbers is in the order of the terminations.", "The slab is bare and stoichiometric. A learned potential (PET-OMat) chose its cut and starting positions, from which r²SCAN relaxed it, with its middle held.", "The remaining notes are on the crystal's structure and ground state.", "r²SCAN can choose the wrong magnetic order, or give one to a crystal that really has none.", "r²SCAN puts the magnetic metals Cr, Fe and Co too low in energy beside many of their compounds, so this crystal's energy above the hull may be too high."], "caution": "Some of these results are doubtful; see the notes after them.", "structure": {"cell": {"a": 4.069, "c": 18.755}, "sites": [["Sr", "4e", 0, 0, 0.1746], ["Fe", "4c", 0, 0.5, 0], ["O", "2a", 0, 0, 0], ["Se", "4e", 0, 0, 0.4042], ["F", "4d", 0, 0.5, 0.25]], "relaxed_in": "r²SCAN", "starting_structure": "a calculated one from the Materials Project", "slab": {"atoms": 108, "thickness_A": 28.1, "surface_cell": {"a": 8.14, "b": 8.14, "gamma": 90.0}}}, "values": {"mean_surface_energy_J_per_m2": null, "ionisation_energy_eV": null, "electron_affinity_eV": null}, "ground_state": {"method": "r²SCAN", "program": "dft", "energy_above_hull_meV_per_atom": 26, "magnetic_order": "antiferromagnetic"}, "notes_on_the_results": {"notes": ["Those differ slightly, which adds to the error of any difference between the runs, and can by itself fail a check.", "The slab, or the cell that it's set against, may not have kept the crystal's state of spins and orbitals, since the slab has under a quarter of that cell's gap. So its figures are unreliable, and none is given as a value.", "The cut breaks 12.1 Sr–F (2.48 Å) and 12.1 Sr–Se (3.23 Å) bonds per nm², besides 3.0 Sr–O (3.27 Å) contacts, for the two new faces together.", "The remaining notes are on the crystal's structure and ground state.", "Without a U, the gap in r²SCAN of a compound with moments on an open d shell can be several times too narrow."], "on_the_method": {"known_error": "None applies, since it gives no value."}}, "run_times": {"this_property": ["The learned potential PET-OMat, first guess at the structure, which DFT may not use (36 atoms): 10 s on 4 vCPUs (AMD EPYC).", "The learned potential PET-OMat, screening and relaxations of candidate slabs, 5 runs: from 46 s (at most 96 atoms, 1 face) to 2.4 min (at most 173 atoms, 4 faces) on 16 vCPUs, summing to 7.6 min.", "r²SCAN single point, 23 runs (spin-polarised): from 25 s (72 atoms, 4 k-points, cell with vacuum) to 14 min (108 atoms, 12 k-points, cell with vacuum) on 16 vCPUs, summing to 1.7 h.", "r²SCAN relaxation in a fixed cell, 10 runs (spin-polarised, cell with vacuum): from 1.7 min (72 atoms, 9 k-points, 6 steps) to 20 min (108 atoms, 9 k-points, 8 steps) on 16 vCPUs, summing to 81 min.", "r²SCAN single point with band energies, 7 runs (spin-polarised): from 8 s (36 atoms, 12 k-points, bands at 1 k-point) to 26 min (108 atoms, 12 k-points, bands at 17 k-points, cell with vacuum) on 16 vCPUs, summing to 88 min.", "HSE06 single point with band energies (36 atoms, 12 k-points, bands at 2 k-points, spin-polarised): 81 s on 32 vCPUs (Intel Xeon).", "HSE06 single point, 5 runs (72 atoms, 4 k-points, spin-polarised, cell with vacuum): 4.0 to 20 min each on 16 vCPUs, summing to 60 min.", "r²SCAN single point (108 atoms, 16 k-points, spin-polarised, cell with vacuum): 35 min on 16 vCPUs (AMD EPYC).", "r²SCAN single point, 3 runs (49 k-points, spin-polarised, cell with vacuum): from 24 min (72 atoms) to 2.2 h (108 atoms) on 32 vCPUs, summing to 4.5 h.", "r²SCAN relaxation in a fixed cell, 2 runs (72 atoms, spin-polarised, cell with vacuum): 35 min (9 k-points, 8 steps) and 93 min (25 k-points, 4 steps) on 16 vCPUs.", "r²SCAN relaxation in a fixed cell (108 atoms, 25 k-points, spin-polarised, cell with vacuum, 5 steps): 85 min on 32 vCPUs (AMD EPYC).", "r²SCAN single point with band energies (108 atoms, 49 k-points, bands at 13 k-points, spin-polarised, cell with vacuum): 4.4 h on 32 vCPUs (Intel Xeon).", "Together these used 463 vCPU-hours.", "These runs were for 6 cuts of its faces together."]}}